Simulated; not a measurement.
{"formula": "BaZrO3", "space_group": "R-3", "property": "Bader charges", "method": {"name": "r²SCAN, with Bader's analysis of the density", "program": "our DFT code", "known_error": "In our tests on over 100 crystals, our DFT code's and VASP's mean charges of an element differed by 0.01 e in the median, and by about 0.3 e at most, in perchlorates, where our DFT code's match a calculation with all the electrons."}, "notes": ["A Bader charge is not an oxidation state: in a salt it's usually smaller, and in an alloy it also counts how the atoms share the space.", "Our own script averages the atoms' charges, and gives any maximum of the density on a bond between two like atoms of a non-metal or metalloid to those atoms.", "The remaining notes are on the crystal's structure and ground state.", "The gap in r²SCAN is typically 20 to 30% too narrow, by our tests."], "caution": "The crystal's structure or ground state is in some doubt; see the notes after the results.", "structure": {"cell": {"a": 5.767, "c": 17.067}, "sites": [["Ba", "6c", 0, 0, 0.1295], ["Zr", "6c", 0, 0, 0.3429], ["O", "18f", 0.0115, 0.4225, 0.929]], "relaxed_in": "r²SCAN", "starting_structure": "a calculated one from the Open Quantum Materials Database"}, "values": {"mean_charges_e": {"Ba": 1.58, "Zr": 2.61, "O": -1.4}, "mean_basin_volumes_Å3": {"Ba": 23.9, "Zr": 10.5, "O": 15.8}}, "ground_state": {"method": "r²SCAN", "program": "our DFT code", "energy_above_hull_meV_per_atom": 126, "magnetic_order": "none"}, "notes_on_the_results": {"notes": ["The remaining notes are on the crystal's structure and ground state.", "The crystal lies 126 meV per atom above another structure of this formula, one from the Materials Project in space group I4/mcm."]}, "run_times": {"this_property": ["Our DFT code, r²SCAN single point with Bader charges (10 atoms, 245 k-points): 20 s on 4 vCPUs (Intel Xeon)."]}}